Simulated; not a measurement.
{"series": "XPS shifts: pairs of H in oxygen vacancies in amorphous InGaZnO₄ of low density (5.53 g/cm³)", "what_changes": "the site", "about": "These values are gathered from the members' own records, and the series may have further members that aren't given here. A pair of members is compared in the methods that have both. The methods disagree on it if two put it in opposite orders, each by more than any stated margin, and it's otherwise too close to tell if one is within that margin. Signs are counted likewise. A percentage is null where the mean size is within the margin. Agreement between methods doesn't show that they're right.", "quantities": [{"quantity": "the change from the perfect film in the mean initial-state shift of the O within 4 Å of the defect at charge 0, in eV", "methods_and_checks": ["Plane-wave PAW DFT in VASP 6.6.1, with the potentials In_d, Ga_d_GW, Zn, O and H, at 450 eV, in a periodic amorphous cell of about 72 metal atoms, made self-consistent at the one k-point (¼, ¼, ¼). Each run begins with a rough one in PBEsol, which in a charged cell gives a BRMIX warning, as it starts from neutral atoms. Every run is a single point at a structure that r²SCAN relaxed in our DFT code, in a cell that a learned potential had quenched. A defect's structure is a minimum from a search about one site. It needn't be the lowest there, nor its charge the stable one. The cell has one defect for about 100 O, and a uniform background cancels any charge. Its O are matched to the perfect film's by the least movement, which also names any vacant site, and a distance from the defect is from the nearest of that site and its H. r²SCAN and LAK are meta-GGAs, and HSE06 is a screened hybrid. A shift is a core electron's binding energy, as XPS sees it, less its element's mean in the perfect cell. An initial-state shift has no hole, and is that of the depth of r²SCAN's 1s level, for the metals too. A shift with the hole comes from the cost in total energy of taking an electron from one atom's O 1s, In 3d, Ga 2p or Zn 2p shell and out of the cell, while the valence electrons relax, without spin, and the atoms and the other core electrons are held. That cost less the 1s level's depth is set against its mean over eight O, or two atoms of that metal, drawn at random from the perfect cell, and the difference is added to the initial-state shift. A defect's cell is aligned with the perfect one on the levels of the half of the atoms that lie furthest from the defect. The atoms described are any hydroxyl's O, the nearest metal to any H on metal and, where electrons are trapped, the nearby metal or pair of metals whose spheres gain most s electrons in r²SCAN. Beside an H, those must also match the metals that hold the electrons in our DFT code. If that leaves no O or no metal, the most changed one is added, which is that within 4 Å whose 1s level the defect moves most, up or down. In, Ga and Zn count as bonded to O within 2.65, 2.35 and 2.5 Å, and to H within 2.45, 2.2 and 2.25, and H to O within 1.3. An initial-state shift can have the wrong sign beside a defect: in our first 450 or so defects, r²SCAN's hole added 0.4 to 1.0 eV at a hydroxyl, and took 0.3 to 1.0 eV from a metal with trapped electrons, 0.2 ± 0.1 from a hydride's metal and 0.1 ± 0.2 from an O beside a vacancy. Beside a charged defect that was alone, with no free carriers, the shifts would be roughly 0.2 eV higher for each positive charge and lower for each negative one, which can be 100% of them, and that isn't added. The few drawn atoms leave the zero of the shifts with a hole unsure by about 0.04 eV, or 8% of a shift of 0.5 eV. In five defects' cells, a cutoff of 600 eV or four k-points moved r²SCAN's shifts by at most 0.01 eV, or 2% of their mean size. Between gases, such shifts were within about 5% of those of PySCF with all electrons, though each metal had only two or three gases. No larger cell was tried, and no second code has repeated a film. Against hydroxyls' measured O 1s shifts in eight crystalline hydroxides and oxyhydroxides, r²SCAN's were 14% (0.16 eV) off on average, mostly too small, which passes our bar of 25%. LAK's and HSE06's were 12% off. In amorphous InGaZnO₄, ZnGa₂O₄ and ZnAl₂O₄, seven separations of O 1s from a metal's line, less the same in that metal's own oxide, were 92% (0.23 eV) off in r²SCAN, which misses that bar, though the sources themselves scatter by 0.1 to 0.3 eV. The shifts of metal–metal bonds in GaSe and InSe had the right sign and were 33% too small, but are too few for a test. No shift at a vacancy or a hydride was checked."], "members": [{"member": "cell 1, site 111", "r²SCAN": -0.08}, {"member": "cell 2, site 166", "note": "Its form leaves a lasting rearrangement of the film.", "r²SCAN": -0.07}, {"member": "cell 3, site 116", "note": "Its form leaves a lasting rearrangement of the film.", "r²SCAN": -0.08}, {"member": "cell 4, site 130", "r²SCAN": -0.1}, {"member": "cell 5, site 152", "r²SCAN": -0.04}, {"member": "cell 6, site 156", "note": "Its form relaxes to another structure in HSE06.", "r²SCAN": -0.03}, {"member": "cell 7, site 136", "r²SCAN": -0.06}, {"member": "cell 8, site 85", "r²SCAN": 0.06}]}, {"quantity": "the change from the perfect film in the number of the cell's O with an initial-state shift of over +0.8 eV at charge 0", "methods_and_checks": ["Plane-wave PAW DFT in VASP 6.6.1, with the potentials In_d, Ga_d_GW, Zn, O and H, at 450 eV, in a periodic amorphous cell of about 72 metal atoms, made self-consistent at the one k-point (¼, ¼, ¼). Each run begins with a rough one in PBEsol, which in a charged cell gives a BRMIX warning, as it starts from neutral atoms. Every run is a single point at a structure that r²SCAN relaxed in our DFT code, in a cell that a learned potential had quenched. A defect's structure is a minimum from a search about one site. It needn't be the lowest there, nor its charge the stable one. The cell has one defect for about 100 O, and a uniform background cancels any charge. Its O are matched to the perfect film's by the least movement, which also names any vacant site, and a distance from the defect is from the nearest of that site and its H. r²SCAN and LAK are meta-GGAs, and HSE06 is a screened hybrid. A shift is a core electron's binding energy, as XPS sees it, less its element's mean in the perfect cell. An initial-state shift has no hole, and is that of the depth of r²SCAN's 1s level, for the metals too. A shift with the hole comes from the cost in total energy of taking an electron from one atom's O 1s, In 3d, Ga 2p or Zn 2p shell and out of the cell, while the valence electrons relax, without spin, and the atoms and the other core electrons are held. That cost less the 1s level's depth is set against its mean over eight O, or two atoms of that metal, drawn at random from the perfect cell, and the difference is added to the initial-state shift. A defect's cell is aligned with the perfect one on the levels of the half of the atoms that lie furthest from the defect. The atoms described are any hydroxyl's O, the nearest metal to any H on metal and, where electrons are trapped, the nearby metal or pair of metals whose spheres gain most s electrons in r²SCAN. Beside an H, those must also match the metals that hold the electrons in our DFT code. If that leaves no O or no metal, the most changed one is added, which is that within 4 Å whose 1s level the defect moves most, up or down. In, Ga and Zn count as bonded to O within 2.65, 2.35 and 2.5 Å, and to H within 2.45, 2.2 and 2.25, and H to O within 1.3. An initial-state shift can have the wrong sign beside a defect: in our first 450 or so defects, r²SCAN's hole added 0.4 to 1.0 eV at a hydroxyl, and took 0.3 to 1.0 eV from a metal with trapped electrons, 0.2 ± 0.1 from a hydride's metal and 0.1 ± 0.2 from an O beside a vacancy. Beside a charged defect that was alone, with no free carriers, the shifts would be roughly 0.2 eV higher for each positive charge and lower for each negative one, which can be 100% of them, and that isn't added. The few drawn atoms leave the zero of the shifts with a hole unsure by about 0.04 eV, or 8% of a shift of 0.5 eV. In five defects' cells, a cutoff of 600 eV or four k-points moved r²SCAN's shifts by at most 0.01 eV, or 2% of their mean size. Between gases, such shifts were within about 5% of those of PySCF with all electrons, though each metal had only two or three gases. No larger cell was tried, and no second code has repeated a film. Against hydroxyls' measured O 1s shifts in eight crystalline hydroxides and oxyhydroxides, r²SCAN's were 14% (0.16 eV) off on average, mostly too small, which passes our bar of 25%. LAK's and HSE06's were 12% off. In amorphous InGaZnO₄, ZnGa₂O₄ and ZnAl₂O₄, seven separations of O 1s from a metal's line, less the same in that metal's own oxide, were 92% (0.23 eV) off in r²SCAN, which misses that bar, though the sources themselves scatter by 0.1 to 0.3 eV. The shifts of metal–metal bonds in GaSe and InSe had the right sign and were 33% too small, but are too few for a test. No shift at a vacancy or a hydride was checked."], "members": [{"member": "cell 1, site 111", "r²SCAN": 0.0}, {"member": "cell 2, site 166", "note": "Its form leaves a lasting rearrangement of the film.", "r²SCAN": 0.0}, {"member": "cell 3, site 116", "note": "Its form leaves a lasting rearrangement of the film.", "r²SCAN": 0.0}, {"member": "cell 4, site 130", "r²SCAN": -2.0}, {"member": "cell 5, site 152", "r²SCAN": -2.0}, {"member": "cell 6, site 156", "note": "Its form relaxes to another structure in HSE06.", "r²SCAN": 1.0}, {"member": "cell 7, site 136", "r²SCAN": 3.0}, {"member": "cell 8, site 85", "r²SCAN": 0.0}]}, {"quantity": "the change from the perfect film in the mean initial-state shift of the O other than a hydroxyl's within 4 Å of the defect at charge +2, in eV", "methods_and_checks": ["Plane-wave PAW DFT in VASP 6.6.1, with the potentials In_d, Ga_d_GW, Zn, O and H, at 450 eV, in a periodic amorphous cell of about 72 metal atoms, made self-consistent at the one k-point (¼, ¼, ¼). Each run begins with a rough one in PBEsol, which in a charged cell gives a BRMIX warning, as it starts from neutral atoms. Every run is a single point at a structure that r²SCAN relaxed in our DFT code, in a cell that a learned potential had quenched. A defect's structure is a minimum from a search about one site. It needn't be the lowest there, nor its charge the stable one. The cell has one defect for about 100 O, and a uniform background cancels any charge. Its O are matched to the perfect film's by the least movement, which also names any vacant site, and a distance from the defect is from the nearest of that site and its H. r²SCAN and LAK are meta-GGAs, and HSE06 is a screened hybrid. A shift is a core electron's binding energy, as XPS sees it, less its element's mean in the perfect cell. An initial-state shift has no hole, and is that of the depth of r²SCAN's 1s level, for the metals too. A shift with the hole comes from the cost in total energy of taking an electron from one atom's O 1s, In 3d, Ga 2p or Zn 2p shell and out of the cell, while the valence electrons relax, without spin, and the atoms and the other core electrons are held. That cost less the 1s level's depth is set against its mean over eight O, or two atoms of that metal, drawn at random from the perfect cell, and the difference is added to the initial-state shift. A defect's cell is aligned with the perfect one on the levels of the half of the atoms that lie furthest from the defect. The atoms described are any hydroxyl's O, the nearest metal to any H on metal and, where electrons are trapped, the nearby metal or pair of metals whose spheres gain most s electrons in r²SCAN. Beside an H, those must also match the metals that hold the electrons in our DFT code. If that leaves no O or no metal, the most changed one is added, which is that within 4 Å whose 1s level the defect moves most, up or down. In, Ga and Zn count as bonded to O within 2.65, 2.35 and 2.5 Å, and to H within 2.45, 2.2 and 2.25, and H to O within 1.3. An initial-state shift can have the wrong sign beside a defect: in our first 450 or so defects, r²SCAN's hole added 0.4 to 1.0 eV at a hydroxyl, and took 0.3 to 1.0 eV from a metal with trapped electrons, 0.2 ± 0.1 from a hydride's metal and 0.1 ± 0.2 from an O beside a vacancy. Beside a charged defect that was alone, with no free carriers, the shifts would be roughly 0.2 eV higher for each positive charge and lower for each negative one, which can be 100% of them, and that isn't added. The few drawn atoms leave the zero of the shifts with a hole unsure by about 0.04 eV, or 8% of a shift of 0.5 eV. In five defects' cells, a cutoff of 600 eV or four k-points moved r²SCAN's shifts by at most 0.01 eV, or 2% of their mean size. Between gases, such shifts were within about 5% of those of PySCF with all electrons, though each metal had only two or three gases. No larger cell was tried, and no second code has repeated a film. Against hydroxyls' measured O 1s shifts in eight crystalline hydroxides and oxyhydroxides, r²SCAN's were 14% (0.16 eV) off on average, mostly too small, which passes our bar of 25%. LAK's and HSE06's were 12% off. In amorphous InGaZnO₄, ZnGa₂O₄ and ZnAl₂O₄, seven separations of O 1s from a metal's line, less the same in that metal's own oxide, were 92% (0.23 eV) off in r²SCAN, which misses that bar, though the sources themselves scatter by 0.1 to 0.3 eV. The shifts of metal–metal bonds in GaSe and InSe had the right sign and were 33% too small, but are too few for a test. No shift at a vacancy or a hydride was checked."], "members": [{"member": "cell 1, site 111", "r²SCAN": 0.13}, {"member": "cell 2, site 166", "note": "Its form leaves a lasting rearrangement of the film.", "r²SCAN": 0.15}, {"member": "cell 3, site 116", "r²SCAN": 0.25}, {"member": "cell 4, site 130", "r²SCAN": 0.15}, {"member": "cell 5, site 152", "r²SCAN": 0.26}, {"member": "cell 6, site 156", "r²SCAN": 0.29}, {"member": "cell 7, site 136", "r²SCAN": 0.16}, {"member": "cell 8, site 85", "r²SCAN": 0.26}]}, {"quantity": "the change from the perfect film in the number of the cell's O other than a hydroxyl's with an initial-state shift of over +0.8 eV at charge +2", "methods_and_checks": ["Plane-wave PAW DFT in VASP 6.6.1, with the potentials In_d, Ga_d_GW, Zn, O and H, at 450 eV, in a periodic amorphous cell of about 72 metal atoms, made self-consistent at the one k-point (¼, ¼, ¼). Each run begins with a rough one in PBEsol, which in a charged cell gives a BRMIX warning, as it starts from neutral atoms. Every run is a single point at a structure that r²SCAN relaxed in our DFT code, in a cell that a learned potential had quenched. A defect's structure is a minimum from a search about one site. It needn't be the lowest there, nor its charge the stable one. The cell has one defect for about 100 O, and a uniform background cancels any charge. Its O are matched to the perfect film's by the least movement, which also names any vacant site, and a distance from the defect is from the nearest of that site and its H. r²SCAN and LAK are meta-GGAs, and HSE06 is a screened hybrid. A shift is a core electron's binding energy, as XPS sees it, less its element's mean in the perfect cell. An initial-state shift has no hole, and is that of the depth of r²SCAN's 1s level, for the metals too. A shift with the hole comes from the cost in total energy of taking an electron from one atom's O 1s, In 3d, Ga 2p or Zn 2p shell and out of the cell, while the valence electrons relax, without spin, and the atoms and the other core electrons are held. That cost less the 1s level's depth is set against its mean over eight O, or two atoms of that metal, drawn at random from the perfect cell, and the difference is added to the initial-state shift. A defect's cell is aligned with the perfect one on the levels of the half of the atoms that lie furthest from the defect. The atoms described are any hydroxyl's O, the nearest metal to any H on metal and, where electrons are trapped, the nearby metal or pair of metals whose spheres gain most s electrons in r²SCAN. Beside an H, those must also match the metals that hold the electrons in our DFT code. If that leaves no O or no metal, the most changed one is added, which is that within 4 Å whose 1s level the defect moves most, up or down. In, Ga and Zn count as bonded to O within 2.65, 2.35 and 2.5 Å, and to H within 2.45, 2.2 and 2.25, and H to O within 1.3. An initial-state shift can have the wrong sign beside a defect: in our first 450 or so defects, r²SCAN's hole added 0.4 to 1.0 eV at a hydroxyl, and took 0.3 to 1.0 eV from a metal with trapped electrons, 0.2 ± 0.1 from a hydride's metal and 0.1 ± 0.2 from an O beside a vacancy. Beside a charged defect that was alone, with no free carriers, the shifts would be roughly 0.2 eV higher for each positive charge and lower for each negative one, which can be 100% of them, and that isn't added. The few drawn atoms leave the zero of the shifts with a hole unsure by about 0.04 eV, or 8% of a shift of 0.5 eV. In five defects' cells, a cutoff of 600 eV or four k-points moved r²SCAN's shifts by at most 0.01 eV, or 2% of their mean size. Between gases, such shifts were within about 5% of those of PySCF with all electrons, though each metal had only two or three gases. No larger cell was tried, and no second code has repeated a film. Against hydroxyls' measured O 1s shifts in eight crystalline hydroxides and oxyhydroxides, r²SCAN's were 14% (0.16 eV) off on average, mostly too small, which passes our bar of 25%. LAK's and HSE06's were 12% off. In amorphous InGaZnO₄, ZnGa₂O₄ and ZnAl₂O₄, seven separations of O 1s from a metal's line, less the same in that metal's own oxide, were 92% (0.23 eV) off in r²SCAN, which misses that bar, though the sources themselves scatter by 0.1 to 0.3 eV. The shifts of metal–metal bonds in GaSe and InSe had the right sign and were 33% too small, but are too few for a test. No shift at a vacancy or a hydride was checked."], "members": [{"member": "cell 1, site 111", "r²SCAN": 0.0}, {"member": "cell 2, site 166", "note": "Its form leaves a lasting rearrangement of the film.", "r²SCAN": -1.0}, {"member": "cell 3, site 116", "r²SCAN": 2.0}, {"member": "cell 4, site 130", "r²SCAN": -2.0}, {"member": "cell 5, site 152", "r²SCAN": 4.0}, {"member": "cell 6, site 156", "r²SCAN": 0.0}, {"member": "cell 7, site 136", "r²SCAN": 2.0}, {"member": "cell 8, site 85", "r²SCAN": 3.0}]}, {"quantity": "the Ga 2p shift of the nearest metal to an H on metal at charge 0, with the hole, in eV", "methods_and_checks": ["Plane-wave PAW DFT in VASP 6.6.1, with the potentials In_d, Ga_d_GW, Zn, O and H, at 450 eV, in a periodic amorphous cell of about 72 metal atoms, made self-consistent at the one k-point (¼, ¼, ¼). Each run begins with a rough one in PBEsol, which in a charged cell gives a BRMIX warning, as it starts from neutral atoms. Every run is a single point at a structure that r²SCAN relaxed in our DFT code, in a cell that a learned potential had quenched. A defect's structure is a minimum from a search about one site. It needn't be the lowest there, nor its charge the stable one. The cell has one defect for about 100 O, and a uniform background cancels any charge. Its O are matched to the perfect film's by the least movement, which also names any vacant site, and a distance from the defect is from the nearest of that site and its H. r²SCAN and LAK are meta-GGAs, and HSE06 is a screened hybrid. A shift is a core electron's binding energy, as XPS sees it, less its element's mean in the perfect cell. An initial-state shift has no hole, and is that of the depth of r²SCAN's 1s level, for the metals too. A shift with the hole comes from the cost in total energy of taking an electron from one atom's O 1s, In 3d, Ga 2p or Zn 2p shell and out of the cell, while the valence electrons relax, without spin, and the atoms and the other core electrons are held. That cost less the 1s level's depth is set against its mean over eight O, or two atoms of that metal, drawn at random from the perfect cell, and the difference is added to the initial-state shift. A defect's cell is aligned with the perfect one on the levels of the half of the atoms that lie furthest from the defect. The atoms described are any hydroxyl's O, the nearest metal to any H on metal and, where electrons are trapped, the nearby metal or pair of metals whose spheres gain most s electrons in r²SCAN. Beside an H, those must also match the metals that hold the electrons in our DFT code. If that leaves no O or no metal, the most changed one is added, which is that within 4 Å whose 1s level the defect moves most, up or down. In, Ga and Zn count as bonded to O within 2.65, 2.35 and 2.5 Å, and to H within 2.45, 2.2 and 2.25, and H to O within 1.3. An initial-state shift can have the wrong sign beside a defect: in our first 450 or so defects, r²SCAN's hole added 0.4 to 1.0 eV at a hydroxyl, and took 0.3 to 1.0 eV from a metal with trapped electrons, 0.2 ± 0.1 from a hydride's metal and 0.1 ± 0.2 from an O beside a vacancy. Beside a charged defect that was alone, with no free carriers, the shifts would be roughly 0.2 eV higher for each positive charge and lower for each negative one, which can be 100% of them, and that isn't added. The few drawn atoms leave the zero of the shifts with a hole unsure by about 0.04 eV, or 8% of a shift of 0.5 eV. In five defects' cells, a cutoff of 600 eV or four k-points moved r²SCAN's shifts by at most 0.01 eV, or 2% of their mean size. Between gases, such shifts were within about 5% of those of PySCF with all electrons, though each metal had only two or three gases. No larger cell was tried, and no second code has repeated a film. Against hydroxyls' measured O 1s shifts in eight crystalline hydroxides and oxyhydroxides, r²SCAN's were 14% (0.16 eV) off on average, mostly too small, which passes our bar of 25%. LAK's and HSE06's were 12% off. In amorphous InGaZnO₄, ZnGa₂O₄ and ZnAl₂O₄, seven separations of O 1s from a metal's line, less the same in that metal's own oxide, were 92% (0.23 eV) off in r²SCAN, which misses that bar, though the sources themselves scatter by 0.1 to 0.3 eV. The shifts of metal–metal bonds in GaSe and InSe had the right sign and were 33% too small, but are too few for a test. No shift at a vacancy or a hydride was checked."], "members": [{"member": "cell 1, site 111, Ga 33 (3 O and 1 H)", "r²SCAN": -0.04, "LAK": -0.02, "HSE06": -0.03}, {"member": "cell 1, site 111, Ga 35 (3 O and 1 H)", "r²SCAN": -0.03, "LAK": 0.01, "HSE06": -0.04}, {"member": "cell 2, site 166, Ga 43 (3 O and 1 H)", "note": "Its form leaves a lasting rearrangement of the film.", "r²SCAN": -0.11, "LAK": -0.12, "HSE06": -0.12}, {"member": "cell 3, site 116, Ga 45 (3 O and 1 H)", "note": "Its form leaves a lasting rearrangement of the film.", "r²SCAN": -0.4, "LAK": -0.44, "HSE06": -0.4}, {"member": "cell 4, site 130, Ga 30 (3 O and 1 H)", "r²SCAN": 0.45, "LAK": 0.45, "HSE06": 0.48}, {"member": "cell 4, site 130, Ga 39 (4 O and 1 H)", "r²SCAN": -0.2, "LAK": -0.16, "HSE06": -0.2}], "agreement": {"margin": 0.05, "all methods": {"on_each_member's_sign": {"agree": 4, "disagree": 0, "too_close_to_tell": 2}, "on_each_pair's_order": {"agree": 13, "disagree": 0, "too_close_to_tell": 2}}, "LAK against r²SCAN": {"on_each_member's_sign": {"agree": 4, "disagree": 0, "too_close_to_tell": 2}, "on_each_pair's_order": {"agree": 13, "disagree": 0, "too_close_to_tell": 2}, "mean_difference": 0.00833, "mean_absolute_difference_as_percent_of_the_mean_size": 12.2, "mean_absolute_difference_in_changes_between_members_as_percent_of_their_mean_size": 11.8}, "HSE06 against r²SCAN": {"on_each_member's_sign": {"agree": 4, "disagree": 0, "too_close_to_tell": 2}, "on_each_pair's_order": {"agree": 14, "disagree": 0, "too_close_to_tell": 1}, "mean_difference": 0.00333, "mean_absolute_difference_as_percent_of_the_mean_size": 4.9, "mean_absolute_difference_in_changes_between_members_as_percent_of_their_mean_size": 5.4}}}, {"quantity": "the Ga 2p shift of the nearest metal to an H on metal at charge +2, with the hole, in eV", "methods_and_checks": ["Plane-wave PAW DFT in VASP 6.6.1, with the potentials In_d, Ga_d_GW, Zn, O and H, at 450 eV, in a periodic amorphous cell of about 72 metal atoms, made self-consistent at the one k-point (¼, ¼, ¼). Each run begins with a rough one in PBEsol, which in a charged cell gives a BRMIX warning, as it starts from neutral atoms. Every run is a single point at a structure that r²SCAN relaxed in our DFT code, in a cell that a learned potential had quenched. A defect's structure is a minimum from a search about one site. It needn't be the lowest there, nor its charge the stable one. The cell has one defect for about 100 O, and a uniform background cancels any charge. Its O are matched to the perfect film's by the least movement, which also names any vacant site, and a distance from the defect is from the nearest of that site and its H. r²SCAN and LAK are meta-GGAs, and HSE06 is a screened hybrid. A shift is a core electron's binding energy, as XPS sees it, less its element's mean in the perfect cell. An initial-state shift has no hole, and is that of the depth of r²SCAN's 1s level, for the metals too. A shift with the hole comes from the cost in total energy of taking an electron from one atom's O 1s, In 3d, Ga 2p or Zn 2p shell and out of the cell, while the valence electrons relax, without spin, and the atoms and the other core electrons are held. That cost less the 1s level's depth is set against its mean over eight O, or two atoms of that metal, drawn at random from the perfect cell, and the difference is added to the initial-state shift. A defect's cell is aligned with the perfect one on the levels of the half of the atoms that lie furthest from the defect. The atoms described are any hydroxyl's O, the nearest metal to any H on metal and, where electrons are trapped, the nearby metal or pair of metals whose spheres gain most s electrons in r²SCAN. Beside an H, those must also match the metals that hold the electrons in our DFT code. If that leaves no O or no metal, the most changed one is added, which is that within 4 Å whose 1s level the defect moves most, up or down. In, Ga and Zn count as bonded to O within 2.65, 2.35 and 2.5 Å, and to H within 2.45, 2.2 and 2.25, and H to O within 1.3. An initial-state shift can have the wrong sign beside a defect: in our first 450 or so defects, r²SCAN's hole added 0.4 to 1.0 eV at a hydroxyl, and took 0.3 to 1.0 eV from a metal with trapped electrons, 0.2 ± 0.1 from a hydride's metal and 0.1 ± 0.2 from an O beside a vacancy. Beside a charged defect that was alone, with no free carriers, the shifts would be roughly 0.2 eV higher for each positive charge and lower for each negative one, which can be 100% of them, and that isn't added. The few drawn atoms leave the zero of the shifts with a hole unsure by about 0.04 eV, or 8% of a shift of 0.5 eV. In five defects' cells, a cutoff of 600 eV or four k-points moved r²SCAN's shifts by at most 0.01 eV, or 2% of their mean size. Between gases, such shifts were within about 5% of those of PySCF with all electrons, though each metal had only two or three gases. No larger cell was tried, and no second code has repeated a film. Against hydroxyls' measured O 1s shifts in eight crystalline hydroxides and oxyhydroxides, r²SCAN's were 14% (0.16 eV) off on average, mostly too small, which passes our bar of 25%. LAK's and HSE06's were 12% off. In amorphous InGaZnO₄, ZnGa₂O₄ and ZnAl₂O₄, seven separations of O 1s from a metal's line, less the same in that metal's own oxide, were 92% (0.23 eV) off in r²SCAN, which misses that bar, though the sources themselves scatter by 0.1 to 0.3 eV. The shifts of metal–metal bonds in GaSe and InSe had the right sign and were 33% too small, but are too few for a test. No shift at a vacancy or a hydride was checked."], "members": [{"member": "cell 1, site 111, Ga 35 (3 O and 1 H)", "r²SCAN": 0.08, "LAK": 0.12, "HSE06": 0.09}, {"member": "cell 2, site 166, Ga 43 (3 O and 1 H)", "note": "Its form leaves a lasting rearrangement of the film.", "r²SCAN": 0.37, "LAK": 0.37, "HSE06": 0.37}, {"member": "cell 3, site 116, Ga 45 (3 O and 1 H)", "r²SCAN": -0.03, "LAK": -0.06, "HSE06": -0.01}, {"member": "cell 4, site 130, Ga 30 (3 O and 1 H)", "r²SCAN": 0.57, "LAK": 0.56, "HSE06": 0.6}], "agreement": {"margin": 0.05, "all methods": {"on_each_member's_sign": {"agree": 3, "disagree": 0, "too_close_to_tell": 1}, "on_each_pair's_order": {"agree": 6, "disagree": 0}}, "LAK against r²SCAN": {"on_each_member's_sign": {"agree": 3, "disagree": 0, "too_close_to_tell": 1}, "on_each_pair's_order": {"agree": 6, "disagree": 0}, "mean_difference": 0.0, "mean_absolute_difference_as_percent_of_the_mean_size": 7.6, "mean_absolute_difference_in_changes_between_members_as_percent_of_their_mean_size": 10.5}, "HSE06 against r²SCAN": {"on_each_member's_sign": {"agree": 3, "disagree": 0, "too_close_to_tell": 1}, "on_each_pair's_order": {"agree": 6, "disagree": 0}, "mean_difference": 0.015, "mean_absolute_difference_as_percent_of_the_mean_size": 5.7, "mean_absolute_difference_in_changes_between_members_as_percent_of_their_mean_size": 4.8}}}, {"quantity": "the O 1s shift of the most changed O within 4 Å at charge 0, with the hole, in eV", "methods_and_checks": ["Plane-wave PAW DFT in VASP 6.6.1, with the potentials In_d, Ga_d_GW, Zn, O and H, at 450 eV, in a periodic amorphous cell of about 72 metal atoms, made self-consistent at the one k-point (¼, ¼, ¼). Each run begins with a rough one in PBEsol, which in a charged cell gives a BRMIX warning, as it starts from neutral atoms. Every run is a single point at a structure that r²SCAN relaxed in our DFT code, in a cell that a learned potential had quenched. A defect's structure is a minimum from a search about one site. It needn't be the lowest there, nor its charge the stable one. The cell has one defect for about 100 O, and a uniform background cancels any charge. Its O are matched to the perfect film's by the least movement, which also names any vacant site, and a distance from the defect is from the nearest of that site and its H. r²SCAN and LAK are meta-GGAs, and HSE06 is a screened hybrid. A shift is a core electron's binding energy, as XPS sees it, less its element's mean in the perfect cell. An initial-state shift has no hole, and is that of the depth of r²SCAN's 1s level, for the metals too. A shift with the hole comes from the cost in total energy of taking an electron from one atom's O 1s, In 3d, Ga 2p or Zn 2p shell and out of the cell, while the valence electrons relax, without spin, and the atoms and the other core electrons are held. That cost less the 1s level's depth is set against its mean over eight O, or two atoms of that metal, drawn at random from the perfect cell, and the difference is added to the initial-state shift. A defect's cell is aligned with the perfect one on the levels of the half of the atoms that lie furthest from the defect. The atoms described are any hydroxyl's O, the nearest metal to any H on metal and, where electrons are trapped, the nearby metal or pair of metals whose spheres gain most s electrons in r²SCAN. Beside an H, those must also match the metals that hold the electrons in our DFT code. If that leaves no O or no metal, the most changed one is added, which is that within 4 Å whose 1s level the defect moves most, up or down. In, Ga and Zn count as bonded to O within 2.65, 2.35 and 2.5 Å, and to H within 2.45, 2.2 and 2.25, and H to O within 1.3. An initial-state shift can have the wrong sign beside a defect: in our first 450 or so defects, r²SCAN's hole added 0.4 to 1.0 eV at a hydroxyl, and took 0.3 to 1.0 eV from a metal with trapped electrons, 0.2 ± 0.1 from a hydride's metal and 0.1 ± 0.2 from an O beside a vacancy. Beside a charged defect that was alone, with no free carriers, the shifts would be roughly 0.2 eV higher for each positive charge and lower for each negative one, which can be 100% of them, and that isn't added. The few drawn atoms leave the zero of the shifts with a hole unsure by about 0.04 eV, or 8% of a shift of 0.5 eV. In five defects' cells, a cutoff of 600 eV or four k-points moved r²SCAN's shifts by at most 0.01 eV, or 2% of their mean size. Between gases, such shifts were within about 5% of those of PySCF with all electrons, though each metal had only two or three gases. No larger cell was tried, and no second code has repeated a film. Against hydroxyls' measured O 1s shifts in eight crystalline hydroxides and oxyhydroxides, r²SCAN's were 14% (0.16 eV) off on average, mostly too small, which passes our bar of 25%. LAK's and HSE06's were 12% off. In amorphous InGaZnO₄, ZnGa₂O₄ and ZnAl₂O₄, seven separations of O 1s from a metal's line, less the same in that metal's own oxide, were 92% (0.23 eV) off in r²SCAN, which misses that bar, though the sources themselves scatter by 0.1 to 0.3 eV. The shifts of metal–metal bonds in GaSe and InSe had the right sign and were 33% too small, but are too few for a test. No shift at a vacancy or a hydride was checked."], "members": [{"member": "cell 1, site 111, O 121 (In2Ga)", "r²SCAN": -0.44, "LAK": -0.46, "HSE06": -0.44}, {"member": "cell 2, site 166, O 154 (InGaZn2)", "note": "Its form leaves a lasting rearrangement of the film.", "r²SCAN": -0.33, "LAK": -0.37, "HSE06": -0.35}, {"member": "cell 3, site 116, O 155 (InGaZn)", "note": "Its form leaves a lasting rearrangement of the film.", "r²SCAN": -0.48, "LAK": -0.48, "HSE06": -0.49}, {"member": "cell 4, site 130, O 97 (Ga2Zn2)", "r²SCAN": 0.12, "LAK": 0.12, "HSE06": 0.1}, {"member": "cell 5, site 152, O 126 (In2Ga)", "r²SCAN": -0.36, "LAK": -0.33, "HSE06": -0.37}, {"member": "cell 6, site 156, O 137 (Ga2Zn)", "note": "Its form relaxes to another structure in HSE06.", "r²SCAN": -0.08, "LAK": -0.05, "HSE06": -0.08}, {"member": "cell 7, site 136, O 130 (In2Zn)", "r²SCAN": -0.9, "LAK": -0.94, "HSE06": -0.94}, {"member": "cell 8, site 85, O 124 (In2Ga)", "r²SCAN": -0.27, "LAK": -0.28, "HSE06": -0.27}], "agreement": {"margin": 0.05, "all methods": {"on_each_member's_sign": {"agree": 7, "disagree": 0, "too_close_to_tell": 1}, "on_each_pair's_order": {"agree": 25, "disagree": 0, "too_close_to_tell": 3}}, "LAK against r²SCAN": {"on_each_member's_sign": {"agree": 7, "disagree": 0, "too_close_to_tell": 1}, "on_each_pair's_order": {"agree": 25, "disagree": 0, "too_close_to_tell": 3}, "mean_difference": -0.00625, "mean_absolute_difference_as_percent_of_the_mean_size": 5.7, "mean_absolute_difference_in_changes_between_members_as_percent_of_their_mean_size": 9.4}, "HSE06 against r²SCAN": {"on_each_member's_sign": {"agree": 8, "disagree": 0}, "on_each_pair's_order": {"agree": 26, "disagree": 0, "too_close_to_tell": 2}, "mean_difference": -0.0125, "mean_absolute_difference_as_percent_of_the_mean_size": 3.4, "mean_absolute_difference_in_changes_between_members_as_percent_of_their_mean_size": 4.5}}}, {"quantity": "the O 1s shift of a hydroxyl's O at charge +2, with the hole, in eV", "methods_and_checks": ["Plane-wave PAW DFT in VASP 6.6.1, with the potentials In_d, Ga_d_GW, Zn, O and H, at 450 eV, in a periodic amorphous cell of about 72 metal atoms, made self-consistent at the one k-point (¼, ¼, ¼). Each run begins with a rough one in PBEsol, which in a charged cell gives a BRMIX warning, as it starts from neutral atoms. Every run is a single point at a structure that r²SCAN relaxed in our DFT code, in a cell that a learned potential had quenched. A defect's structure is a minimum from a search about one site. It needn't be the lowest there, nor its charge the stable one. The cell has one defect for about 100 O, and a uniform background cancels any charge. Its O are matched to the perfect film's by the least movement, which also names any vacant site, and a distance from the defect is from the nearest of that site and its H. r²SCAN and LAK are meta-GGAs, and HSE06 is a screened hybrid. A shift is a core electron's binding energy, as XPS sees it, less its element's mean in the perfect cell. An initial-state shift has no hole, and is that of the depth of r²SCAN's 1s level, for the metals too. A shift with the hole comes from the cost in total energy of taking an electron from one atom's O 1s, In 3d, Ga 2p or Zn 2p shell and out of the cell, while the valence electrons relax, without spin, and the atoms and the other core electrons are held. That cost less the 1s level's depth is set against its mean over eight O, or two atoms of that metal, drawn at random from the perfect cell, and the difference is added to the initial-state shift. A defect's cell is aligned with the perfect one on the levels of the half of the atoms that lie furthest from the defect. The atoms described are any hydroxyl's O, the nearest metal to any H on metal and, where electrons are trapped, the nearby metal or pair of metals whose spheres gain most s electrons in r²SCAN. Beside an H, those must also match the metals that hold the electrons in our DFT code. If that leaves no O or no metal, the most changed one is added, which is that within 4 Å whose 1s level the defect moves most, up or down. In, Ga and Zn count as bonded to O within 2.65, 2.35 and 2.5 Å, and to H within 2.45, 2.2 and 2.25, and H to O within 1.3. An initial-state shift can have the wrong sign beside a defect: in our first 450 or so defects, r²SCAN's hole added 0.4 to 1.0 eV at a hydroxyl, and took 0.3 to 1.0 eV from a metal with trapped electrons, 0.2 ± 0.1 from a hydride's metal and 0.1 ± 0.2 from an O beside a vacancy. Beside a charged defect that was alone, with no free carriers, the shifts would be roughly 0.2 eV higher for each positive charge and lower for each negative one, which can be 100% of them, and that isn't added. The few drawn atoms leave the zero of the shifts with a hole unsure by about 0.04 eV, or 8% of a shift of 0.5 eV. In five defects' cells, a cutoff of 600 eV or four k-points moved r²SCAN's shifts by at most 0.01 eV, or 2% of their mean size. Between gases, such shifts were within about 5% of those of PySCF with all electrons, though each metal had only two or three gases. No larger cell was tried, and no second code has repeated a film. Against hydroxyls' measured O 1s shifts in eight crystalline hydroxides and oxyhydroxides, r²SCAN's were 14% (0.16 eV) off on average, mostly too small, which passes our bar of 25%. LAK's and HSE06's were 12% off. In amorphous InGaZnO₄, ZnGa₂O₄ and ZnAl₂O₄, seven separations of O 1s from a metal's line, less the same in that metal's own oxide, were 92% (0.23 eV) off in r²SCAN, which misses that bar, though the sources themselves scatter by 0.1 to 0.3 eV. The shifts of metal–metal bonds in GaSe and InSe had the right sign and were 33% too small, but are too few for a test. No shift at a vacancy or a hydride was checked."], "members": [{"member": "cell 1, site 111, O 95 (In2Zn)", "r²SCAN": 2.0, "LAK": 2.16, "HSE06": 2.05}, {"member": "cell 2, site 166, O 121 (InGa)", "note": "Its form leaves a lasting rearrangement of the film.", "r²SCAN": 1.39, "LAK": 1.53, "HSE06": 1.42}, {"member": "cell 3, site 116, O 119 (Ga2)", "r²SCAN": 1.83, "LAK": 1.96, "HSE06": 1.85}, {"member": "cell 4, site 130, O 92 (In2Ga)", "r²SCAN": 1.72, "LAK": 1.88, "HSE06": 1.74}, {"member": "cell 5, site 152, O 154 (In3)", "r²SCAN": 1.75, "LAK": 1.88, "HSE06": 1.78}, {"member": "cell 6, site 156, O 107 (In2)", "r²SCAN": 1.07, "LAK": 1.21, "HSE06": 1.11}, {"member": "cell 7, site 136, O 131 (In2Zn)", "r²SCAN": 1.95, "LAK": 2.08, "HSE06": 1.99}, {"member": "cell 8, site 85, O 94 (InGaZn)", "r²SCAN": 2.36, "LAK": 2.49, "HSE06": 2.39}], "agreement": {"margin": 0.05, "all methods": {"on_each_member's_sign": {"agree": 8, "disagree": 0}, "on_each_pair's_order": {"agree": 26, "disagree": 0, "too_close_to_tell": 2}}, "LAK against r²SCAN": {"on_each_member's_sign": {"agree": 8, "disagree": 0}, "on_each_pair's_order": {"agree": 26, "disagree": 0, "too_close_to_tell": 2}, "mean_difference": 0.14, "mean_absolute_difference_as_percent_of_the_mean_size": 8.0, "mean_absolute_difference_in_changes_between_members_as_percent_of_their_mean_size": 3.1}, "HSE06 against r²SCAN": {"on_each_member's_sign": {"agree": 8, "disagree": 0}, "on_each_pair's_order": {"agree": 26, "disagree": 0, "too_close_to_tell": 2}, "mean_difference": 0.0325, "mean_absolute_difference_as_percent_of_the_mean_size": 1.8, "mean_absolute_difference_in_changes_between_members_as_percent_of_their_mean_size": 2.6}}}, {"quantity": "the Zn 2p shift of the nearest metal to an H on metal at charge 0, with the hole, in eV", "methods_and_checks": ["Plane-wave PAW DFT in VASP 6.6.1, with the potentials In_d, Ga_d_GW, Zn, O and H, at 450 eV, in a periodic amorphous cell of about 72 metal atoms, made self-consistent at the one k-point (¼, ¼, ¼). Each run begins with a rough one in PBEsol, which in a charged cell gives a BRMIX warning, as it starts from neutral atoms. Every run is a single point at a structure that r²SCAN relaxed in our DFT code, in a cell that a learned potential had quenched. A defect's structure is a minimum from a search about one site. It needn't be the lowest there, nor its charge the stable one. The cell has one defect for about 100 O, and a uniform background cancels any charge. Its O are matched to the perfect film's by the least movement, which also names any vacant site, and a distance from the defect is from the nearest of that site and its H. r²SCAN and LAK are meta-GGAs, and HSE06 is a screened hybrid. A shift is a core electron's binding energy, as XPS sees it, less its element's mean in the perfect cell. An initial-state shift has no hole, and is that of the depth of r²SCAN's 1s level, for the metals too. A shift with the hole comes from the cost in total energy of taking an electron from one atom's O 1s, In 3d, Ga 2p or Zn 2p shell and out of the cell, while the valence electrons relax, without spin, and the atoms and the other core electrons are held. That cost less the 1s level's depth is set against its mean over eight O, or two atoms of that metal, drawn at random from the perfect cell, and the difference is added to the initial-state shift. A defect's cell is aligned with the perfect one on the levels of the half of the atoms that lie furthest from the defect. The atoms described are any hydroxyl's O, the nearest metal to any H on metal and, where electrons are trapped, the nearby metal or pair of metals whose spheres gain most s electrons in r²SCAN. Beside an H, those must also match the metals that hold the electrons in our DFT code. If that leaves no O or no metal, the most changed one is added, which is that within 4 Å whose 1s level the defect moves most, up or down. In, Ga and Zn count as bonded to O within 2.65, 2.35 and 2.5 Å, and to H within 2.45, 2.2 and 2.25, and H to O within 1.3. An initial-state shift can have the wrong sign beside a defect: in our first 450 or so defects, r²SCAN's hole added 0.4 to 1.0 eV at a hydroxyl, and took 0.3 to 1.0 eV from a metal with trapped electrons, 0.2 ± 0.1 from a hydride's metal and 0.1 ± 0.2 from an O beside a vacancy. Beside a charged defect that was alone, with no free carriers, the shifts would be roughly 0.2 eV higher for each positive charge and lower for each negative one, which can be 100% of them, and that isn't added. The few drawn atoms leave the zero of the shifts with a hole unsure by about 0.04 eV, or 8% of a shift of 0.5 eV. In five defects' cells, a cutoff of 600 eV or four k-points moved r²SCAN's shifts by at most 0.01 eV, or 2% of their mean size. Between gases, such shifts were within about 5% of those of PySCF with all electrons, though each metal had only two or three gases. No larger cell was tried, and no second code has repeated a film. Against hydroxyls' measured O 1s shifts in eight crystalline hydroxides and oxyhydroxides, r²SCAN's were 14% (0.16 eV) off on average, mostly too small, which passes our bar of 25%. LAK's and HSE06's were 12% off. In amorphous InGaZnO₄, ZnGa₂O₄ and ZnAl₂O₄, seven separations of O 1s from a metal's line, less the same in that metal's own oxide, were 92% (0.23 eV) off in r²SCAN, which misses that bar, though the sources themselves scatter by 0.1 to 0.3 eV. The shifts of metal–metal bonds in GaSe and InSe had the right sign and were 33% too small, but are too few for a test. No shift at a vacancy or a hydride was checked."], "members": [{"member": "cell 2, site 166, Zn 55 (2 O and 1 H)", "note": "Its form leaves a lasting rearrangement of the film.", "r²SCAN": 0.49, "LAK": 0.48, "HSE06": 0.46}, {"member": "cell 3, site 116, Zn 60 (2 O and 2 H)", "note": "Its form leaves a lasting rearrangement of the film.", "r²SCAN": 0.08, "LAK": 0.01, "HSE06": 0.08}, {"member": "cell 7, site 136, Zn 54 (3 O and 1 H)", "r²SCAN": -0.1, "LAK": -0.15, "HSE06": -0.12}, {"member": "cell 8, site 85, Zn 57 (3 O and 1 H)", "r²SCAN": 0.06, "LAK": 0.03, "HSE06": 0.1}], "agreement": {"margin": 0.05, "all methods": {"on_each_member's_sign": {"agree": 2, "disagree": 0, "too_close_to_tell": 2}, "on_each_pair's_order": {"agree": 5, "disagree": 0, "too_close_to_tell": 1}}, "LAK against r²SCAN": {"on_each_member's_sign": {"agree": 2, "disagree": 0, "too_close_to_tell": 2}, "on_each_pair's_order": {"agree": 5, "disagree": 0, "too_close_to_tell": 1}, "mean_difference": -0.04, "mean_absolute_difference_as_percent_of_the_mean_size": 21.9, "mean_absolute_difference_in_changes_between_members_as_percent_of_their_mean_size": 11.2}, "HSE06 against r²SCAN": {"on_each_member's_sign": {"agree": 4, "disagree": 0}, "on_each_pair's_order": {"agree": 5, "disagree": 0, "too_close_to_tell": 1}, "mean_difference": -0.0025, "mean_absolute_difference_as_percent_of_the_mean_size": 12.3, "mean_absolute_difference_in_changes_between_members_as_percent_of_their_mean_size": 12.8}}}, {"quantity": "the In 3d shift of the nearest metal to an H on metal at charge 0, with the hole, in eV", "methods_and_checks": ["Plane-wave PAW DFT in VASP 6.6.1, with the potentials In_d, Ga_d_GW, Zn, O and H, at 450 eV, in a periodic amorphous cell of about 72 metal atoms, made self-consistent at the one k-point (¼, ¼, ¼). Each run begins with a rough one in PBEsol, which in a charged cell gives a BRMIX warning, as it starts from neutral atoms. Every run is a single point at a structure that r²SCAN relaxed in our DFT code, in a cell that a learned potential had quenched. A defect's structure is a minimum from a search about one site. It needn't be the lowest there, nor its charge the stable one. The cell has one defect for about 100 O, and a uniform background cancels any charge. Its O are matched to the perfect film's by the least movement, which also names any vacant site, and a distance from the defect is from the nearest of that site and its H. r²SCAN and LAK are meta-GGAs, and HSE06 is a screened hybrid. A shift is a core electron's binding energy, as XPS sees it, less its element's mean in the perfect cell. An initial-state shift has no hole, and is that of the depth of r²SCAN's 1s level, for the metals too. A shift with the hole comes from the cost in total energy of taking an electron from one atom's O 1s, In 3d, Ga 2p or Zn 2p shell and out of the cell, while the valence electrons relax, without spin, and the atoms and the other core electrons are held. That cost less the 1s level's depth is set against its mean over eight O, or two atoms of that metal, drawn at random from the perfect cell, and the difference is added to the initial-state shift. A defect's cell is aligned with the perfect one on the levels of the half of the atoms that lie furthest from the defect. The atoms described are any hydroxyl's O, the nearest metal to any H on metal and, where electrons are trapped, the nearby metal or pair of metals whose spheres gain most s electrons in r²SCAN. Beside an H, those must also match the metals that hold the electrons in our DFT code. If that leaves no O or no metal, the most changed one is added, which is that within 4 Å whose 1s level the defect moves most, up or down. In, Ga and Zn count as bonded to O within 2.65, 2.35 and 2.5 Å, and to H within 2.45, 2.2 and 2.25, and H to O within 1.3. An initial-state shift can have the wrong sign beside a defect: in our first 450 or so defects, r²SCAN's hole added 0.4 to 1.0 eV at a hydroxyl, and took 0.3 to 1.0 eV from a metal with trapped electrons, 0.2 ± 0.1 from a hydride's metal and 0.1 ± 0.2 from an O beside a vacancy. Beside a charged defect that was alone, with no free carriers, the shifts would be roughly 0.2 eV higher for each positive charge and lower for each negative one, which can be 100% of them, and that isn't added. The few drawn atoms leave the zero of the shifts with a hole unsure by about 0.04 eV, or 8% of a shift of 0.5 eV. In five defects' cells, a cutoff of 600 eV or four k-points moved r²SCAN's shifts by at most 0.01 eV, or 2% of their mean size. Between gases, such shifts were within about 5% of those of PySCF with all electrons, though each metal had only two or three gases. No larger cell was tried, and no second code has repeated a film. Against hydroxyls' measured O 1s shifts in eight crystalline hydroxides and oxyhydroxides, r²SCAN's were 14% (0.16 eV) off on average, mostly too small, which passes our bar of 25%. LAK's and HSE06's were 12% off. In amorphous InGaZnO₄, ZnGa₂O₄ and ZnAl₂O₄, seven separations of O 1s from a metal's line, less the same in that metal's own oxide, were 92% (0.23 eV) off in r²SCAN, which misses that bar, though the sources themselves scatter by 0.1 to 0.3 eV. The shifts of metal–metal bonds in GaSe and InSe had the right sign and were 33% too small, but are too few for a test. No shift at a vacancy or a hydride was checked."], "members": [{"member": "cell 5, site 152, In 1 (4 O and 1 H)", "r²SCAN": -0.02, "LAK": 0.02, "HSE06": -0.05}, {"member": "cell 5, site 152, In 7 (4 O and 1 H)", "r²SCAN": 0.17, "LAK": 0.18, "HSE06": 0.19}, {"member": "cell 6, site 156, In 19 (4 O and 1 H)", "note": "Its form relaxes to another structure in HSE06.", "r²SCAN": 0.19, "LAK": 0.17, "HSE06": 0.2}, {"member": "cell 6, site 156, In 23 (4 O and 1 H)", "note": "Its form relaxes to another structure in HSE06.", "r²SCAN": 0.07, "LAK": 0.09, "HSE06": 0.06}, {"member": "cell 7, site 136, In 4 (4 O and 1 H)", "r²SCAN": 0.07, "LAK": 0.07, "HSE06": 0.03}, {"member": "cell 8, site 85, In 21 (4 O and 1 H)", "r²SCAN": -0.2, "LAK": -0.18, "HSE06": -0.24}], "agreement": {"margin": 0.05, "all methods": {"on_each_member's_sign": {"agree": 4, "disagree": 0, "too_close_to_tell": 2}, "on_each_pair's_order": {"agree": 12, "disagree": 0, "too_close_to_tell": 3}}, "LAK against r²SCAN": {"on_each_member's_sign": {"agree": 5, "disagree": 0, "too_close_to_tell": 1}, "on_each_pair's_order": {"agree": 12, "disagree": 0, "too_close_to_tell": 3}, "mean_difference": 0.0117, "mean_absolute_difference_as_percent_of_the_mean_size": 15.3, "mean_absolute_difference_in_changes_between_members_as_percent_of_their_mean_size": 14.7}, "HSE06 against r²SCAN": {"on_each_member's_sign": {"agree": 4, "disagree": 0, "too_close_to_tell": 2}, "on_each_pair's_order": {"agree": 13, "disagree": 0, "too_close_to_tell": 2}, "mean_difference": -0.015, "mean_absolute_difference_as_percent_of_the_mean_size": 20.8, "mean_absolute_difference_in_changes_between_members_as_percent_of_their_mean_size": 18.7}}}, {"quantity": "the In 3d shift of the nearest metal to an H on metal at charge +2, with the hole, in eV", "methods_and_checks": ["Plane-wave PAW DFT in VASP 6.6.1, with the potentials In_d, Ga_d_GW, Zn, O and H, at 450 eV, in a periodic amorphous cell of about 72 metal atoms, made self-consistent at the one k-point (¼, ¼, ¼). Each run begins with a rough one in PBEsol, which in a charged cell gives a BRMIX warning, as it starts from neutral atoms. Every run is a single point at a structure that r²SCAN relaxed in our DFT code, in a cell that a learned potential had quenched. A defect's structure is a minimum from a search about one site. It needn't be the lowest there, nor its charge the stable one. The cell has one defect for about 100 O, and a uniform background cancels any charge. Its O are matched to the perfect film's by the least movement, which also names any vacant site, and a distance from the defect is from the nearest of that site and its H. r²SCAN and LAK are meta-GGAs, and HSE06 is a screened hybrid. A shift is a core electron's binding energy, as XPS sees it, less its element's mean in the perfect cell. An initial-state shift has no hole, and is that of the depth of r²SCAN's 1s level, for the metals too. A shift with the hole comes from the cost in total energy of taking an electron from one atom's O 1s, In 3d, Ga 2p or Zn 2p shell and out of the cell, while the valence electrons relax, without spin, and the atoms and the other core electrons are held. That cost less the 1s level's depth is set against its mean over eight O, or two atoms of that metal, drawn at random from the perfect cell, and the difference is added to the initial-state shift. A defect's cell is aligned with the perfect one on the levels of the half of the atoms that lie furthest from the defect. The atoms described are any hydroxyl's O, the nearest metal to any H on metal and, where electrons are trapped, the nearby metal or pair of metals whose spheres gain most s electrons in r²SCAN. Beside an H, those must also match the metals that hold the electrons in our DFT code. If that leaves no O or no metal, the most changed one is added, which is that within 4 Å whose 1s level the defect moves most, up or down. In, Ga and Zn count as bonded to O within 2.65, 2.35 and 2.5 Å, and to H within 2.45, 2.2 and 2.25, and H to O within 1.3. An initial-state shift can have the wrong sign beside a defect: in our first 450 or so defects, r²SCAN's hole added 0.4 to 1.0 eV at a hydroxyl, and took 0.3 to 1.0 eV from a metal with trapped electrons, 0.2 ± 0.1 from a hydride's metal and 0.1 ± 0.2 from an O beside a vacancy. Beside a charged defect that was alone, with no free carriers, the shifts would be roughly 0.2 eV higher for each positive charge and lower for each negative one, which can be 100% of them, and that isn't added. The few drawn atoms leave the zero of the shifts with a hole unsure by about 0.04 eV, or 8% of a shift of 0.5 eV. In five defects' cells, a cutoff of 600 eV or four k-points moved r²SCAN's shifts by at most 0.01 eV, or 2% of their mean size. Between gases, such shifts were within about 5% of those of PySCF with all electrons, though each metal had only two or three gases. No larger cell was tried, and no second code has repeated a film. Against hydroxyls' measured O 1s shifts in eight crystalline hydroxides and oxyhydroxides, r²SCAN's were 14% (0.16 eV) off on average, mostly too small, which passes our bar of 25%. LAK's and HSE06's were 12% off. In amorphous InGaZnO₄, ZnGa₂O₄ and ZnAl₂O₄, seven separations of O 1s from a metal's line, less the same in that metal's own oxide, were 92% (0.23 eV) off in r²SCAN, which misses that bar, though the sources themselves scatter by 0.1 to 0.3 eV. The shifts of metal–metal bonds in GaSe and InSe had the right sign and were 33% too small, but are too few for a test. No shift at a vacancy or a hydride was checked."], "members": [{"member": "cell 5, site 152, In 7 (4 O and 1 H)", "r²SCAN": 0.74, "LAK": 0.76, "HSE06": 0.78}, {"member": "cell 6, site 156, In 22 (5 O and 1 H)", "r²SCAN": 0.23, "LAK": 0.23, "HSE06": 0.23}, {"member": "cell 8, site 85, In 21 (5 O and 1 H)", "r²SCAN": 0.19, "LAK": 0.2, "HSE06": 0.19}], "agreement": {"margin": 0.05, "all methods": {"on_each_member's_sign": {"agree": 3, "disagree": 0}, "on_each_pair's_order": {"agree": 2, "disagree": 0, "too_close_to_tell": 1}}, "LAK against r²SCAN": {"on_each_member's_sign": {"agree": 3, "disagree": 0}, "on_each_pair's_order": {"agree": 2, "disagree": 0, "too_close_to_tell": 1}, "mean_difference": 0.01, "mean_absolute_difference_as_percent_of_the_mean_size": 2.6, "mean_absolute_difference_in_changes_between_members_as_percent_of_their_mean_size": 3.6}, "HSE06 against r²SCAN": {"on_each_member's_sign": {"agree": 3, "disagree": 0}, "on_each_pair's_order": {"agree": 2, "disagree": 0, "too_close_to_tell": 1}, "mean_difference": 0.0133, "mean_absolute_difference_as_percent_of_the_mean_size": 3.4, "mean_absolute_difference_in_changes_between_members_as_percent_of_their_mean_size": 7.3}}}]}